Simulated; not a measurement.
{"film": "amorphous InGaZnO₄", "defect": "one added H", "series": "Added H atoms in amorphous InGaZnO₄, from site to site", "method": "Plane-wave PAW DFT in our DFT code, at the one k-point (¼, ¼, ¼) and at the film's own fixed lattice. r²SCAN found the structures, with the middle of a smooth cutoff at 330 eV in the searches and then at 540 eV. HSE06, DD-PBE0 and HISS are single points at those structures, at 510 eV. DD-PBE0 has 1/ε∞ = 0.276 of exact exchange, by the film's calculated ε∞, and HISS is a double range-separated hybrid. An even number of electrons was relaxed without spin, and then tested for a lower magnetic state in r²SCAN, but in the hybrids only at saddles with a narrow gap. \"HSE06, relaxed\" is no single point, but has each structure converged again in HSE06. At each charge DFT relaxed starting structures about the site, and for a full shell that stayed there a learned potential proposed more. The lowest form at the site was taken, which needn't be the lowest in the cell. Where hops were searched, it then settled, step by step, into any lower minimum that it reaches with its electrons kept, either over less than 0.2 eV or, if that minimum is no hop away, by a way no higher than its lowest hop. Values are for the settled form unless they say otherwise. H was searched throughout one sphere, of radius 3.5 Å about an O, so its forms lie at different places. At +1 it's a hydroxyl. At −1 it was searched as H⁻ on metal, and separately as a hydroxyl beside two electrons that metals trap within 4.2 Å of the H, and a level takes the lower of those in each method unless it says otherwise. That second search mostly began by drawing two metals together as the O between them made way. It had no learned potential, hops or settling, so how fast its form arises is unknown, and charge 0 wasn't started from it. A formation energy has the Fermi level at the conduction edge, counts O from ½O₂ and H from ½H₂ at rest, and has Kumagai and Oba's correction for a charge's images. A level (q/q′) is the Fermi level at which those charges tie. Levels are counted from the same method's conduction edge in the perfect cell, with its atoms at rest, so a negative one is in the gap and a positive one in the band. That edge is at Γ, from a 2×2×2 mesh. Electrons that spread over more than a quarter of the atoms are the band's, and give no value. Atoms' shares and charges, lengths and harmonic wavenumbers are r²SCAN's. A free energy adds the ideal gas and three modes for each atom that comes or goes, and no other change in the film's vibrations or edges. To see whether the glass itself had relaxed, each full shell's form was undone, with any missing O put back in the best of up to 25 holes. A form one hop away wasn't, and may include such a gain. It's the end of one of the lowest few hops, and others may end lower. In, Ga and Zn count as bonded to O within 2.65, 2.35 and 2.5 Å, and to H within 2.45, 2.2 and 2.25. A bond to O is broken or made if it passes that by 0.15 Å on both sides. Coordinates are in Å from the O, the vacant site, the H or the middle of two H.", "film's_making": "The film is modelled by 8 cubic, periodic and stoichiometric cells of 168 atoms, with no surface and no hydrogen of their own. A learned potential cooled each from a melt, at 10 K/ps from 1,900 to 700 K, at no pressure. r²SCAN relaxed the cells to zero pressure, though a cube keeps a shear stress of about 1 GPa, and aged them: it put a vacancy (neutral, and +2) or a proton at each O, or a hydride beside each metal atom, relaxed, undid that and relaxed again, and kept any form that was over 0.04 eV lower with no O–O or metal–metal bond. A wider search can still find lower ones. A sputtered or ALD film isn't made so, and its structure may differ.", "known_errors": "At 34 sites r²SCAN's search was repeated with twice the effort and another seed. Of their 60 forms, 49 kept their energy within 0.05 eV. Seven came out lower, by up to 0.4 eV (about 30% of r²SCAN's gap), and four higher, by up to 0.75. Forms in five compositions were relaxed again in cells eight times as large, in r²SCAN at the lower cutoff and with no new search. Some bare vacancies then gave their electrons to the band, and fell by 0.4 to 1.5 eV (30% of r²SCAN's gap or more), so the small cell can hold forms that a film wouldn't. They were all three neutral ones whose filled level lay within 0.3 eV of the conduction edge, three of 13 from there to 0.7, and seven of nine at +1 within 0.6, but none of 13 deeper forms. With electrons kept at the defect, 39 levels moved by 0.05 eV (root mean square; 4% of that gap), and 81 formation energies by 0.06, but 20 others, in which more than five atoms move over 0.5 Å, by 0.18 (15%). At the same structures, 16 r²SCAN levels differed in VASP by 0.04 eV, and 40 formation energies by 0.07 (root mean squares; 3 and 5% of the gap). From each method's conduction edge, 29 levels lay on average 0.57 eV higher in r²SCAN than in the RPA with G₀W₀'s edge, and 0.40 higher in HSE06 (19 and 14% of G₀W₀'s gap). DD-PBE0's and HISS's differed from the RPA's by 2 and 5% of it (root mean squares), though their gaps are 17% wider. Those tests were made before the hydroxyl was searched at −1. With about twice the starts its energy stayed within 0.05 eV at 17 of 24 sites, fell at six, by up to 0.3 eV (about 25% of r²SCAN's gap), and rose at one, by 0.4. A site then also starts from the whole cell's other minima, which lowered about one in eight, by a median of 0.3 eV and up to 1.2. Others may be missed by as much. In cells eight times as large, 20 forms with two electrons trapped beside one H were relaxed again too. Five of the nine whose filled level lay over r²SCAN's conduction edge or within 0.3 eV of it gave them to the band, but none of 11 deeper ones. With their electrons kept, their levels moved by 0.05 eV (root mean square; 3% of r²SCAN's gap). With the hydroxyl, 13 r²SCAN levels differed in VASP by 0.02 eV (2% of the gap), and 11 lay on average 0.57 eV over the RPA's, HSE06's 0.36 over, DD-PBE0's 0.04 under and HISS's 0.06 over (19, 12, 1 and 2% of G₀W₀'s gap). The correction for images puts its whole charge at the H, which by a model of two point charges lowers its level by about 0.02 eV.", "lab_check": "We found no measured thermodynamic level or formation energy of this defect in an amorphous film, so those and their trends with composition are unchecked. r²SCAN and HSE06 make H a shallow donor in crystalline ZnO, In₂O₃ and β-Ga₂O₃, as H or muonium is observed to be, while DD-PBE0 and HISS put its (+1/−1) level 0.3 eV under β-Ga₂O₃'s conduction edge. In dense amorphous InGaZnO₄ each method makes the lowest H⁺ stabler than the lowest H⁻ up to the conduction edge, in all eight cells, and in HSE06 no neutral atom was stable at any of 58 sites, as measured carriers and muons imply. A hydroxyl beside two trapped electrons, which was searched after that check, is stabler than the cell's lowest H⁺ at the edge in one of them in DD-PBE0 and HISS, and in none in r²SCAN or HSE06. With no bar set, H⁻'s filled level there (at the 50 or so sites where it stood out from the valence band) was on average 27% shallower in HSE06 than a measured state that grows with H but may be OH's, and 3 to 6% deeper in HISS and DD-PBE0. Five of hydrogen's harmonic wavenumbers in crystalline ZnO and In₂O₃ were 5.3% from measured ones in r²SCAN (root mean square, with the stretches' anharmonicity taken out), which just misses our bar of 5%. HSE06's gap of amorphous InGaZnO₄ is 21% under measured ones, and DD-PBE0's and HISS's are 8 to 9% over.", "cell": {"atoms": "In24 Ga24 Zn24 O96", "side_Å": 12.93, "film's_density_g/cm³": 5.84}, "site": "cell 1, site 94, an O that was chosen at random, apart from its cell's others", "cell's_gap_eV": {"r²SCAN": 1.29, "HSE06": 2.4, "DD-PBE0": 3.35, "HISS": 3.29, "HSE06, relaxed": 2.44}, "calculated_static_permittivity_in_the_correction": 13.1, "charges": [{"charge": "+1", "starting_structures": "59, of which 16 went to another place or bonding", "hydrogen_is": "a hydroxyl", "hydrogen": [{"nearest_O_Å": 1.042, "next_O_Å": 1.43, "between_those_O_Å": 2.47, "nearest_O's_metals": "Ga at 1.84 Å (4 O), In at 2.12 Å (5 O)", "Bader_charge_e": 0.64}], "from_the_chosen_site_Å": 2.73, "film's_change": {"furthest_move": "Zn by 0.81 Å", "move_over_0.5_Å": "1 Zn and 1 O", "bonds_broken": "2 Zn–O", "bonds_made": "1 Zn–O"}, "atoms_within_3.5_Å_xyz": "H 0.00 0.00 0.00; O 0.44 -0.74 0.59; O -0.79 0.91 -0.78; Ga -0.96 -1.77 1.16; In 2.09 0.08 1.65; O 2.03 1.20 -1.37; In 0.42 0.88 -2.62; Ga -0.92 2.69 -0.04; O -2.59 -1.35 0.34; In -2.91 0.60 -0.62; O -0.34 2.60 1.72; O -1.09 -1.12 2.96; O 3.32 -0.97 0.36; In -1.04 1.20 3.11", "H's_wavenumbers_cm⁻¹": [2281, 1333, 1081], "formation_energy_eV": {"r²SCAN": -1.16, "HSE06": -1.07, "DD-PBE0": -0.69, "HISS": -0.86, "HSE06, relaxed": -1.04}, "of_which_the_images'_correction_in_r²SCAN_eV": 0.11}, {"charge": "0", "searched_without": "any start from the hydroxyl beside trapped electrons, which with one electron may be a form too, and the lowest", "starting_structures": "2, of which 1 trapped their charge elsewhere in the film and 1 gave electrons to the conduction band", "no_form": "r²SCAN found none here, and the hybrids weren't tried."}, {"charge": "−1", "searched_as": "H⁻ on metal", "starting_structures": "45, of which 12 went to another place or bonding and 12 gave electrons to the conduction band", "hydrogen_is": "H on metal", "hydrogen": [{"nearest_O_Å": 2.574, "its_metals": "In at 1.89 Å (4 O), In at 1.98 Å (5 O)", "Bader_charge_e": -0.41}], "from_the_chosen_site_Å": 3.4, "film's_change": {"furthest_move": "O by 1.44 Å", "move_over_0.5_Å": "2 O and 2 Zn", "bonds_broken": "1 In–O and 1 Zn–O", "bonds_made": "1 In–O and 2 Zn–O"}, "atoms_within_3.5_Å_xyz": "H 0.00 0.00 0.00; In 1.50 0.60 -0.97; In -1.52 0.52 1.16; O 0.46 1.01 2.32; O -2.00 1.25 -1.14; O 1.21 -1.11 -2.18; O 0.61 2.56 -1.00; O -1.39 -1.50 2.04; O 1.94 -1.45 2.12; Ga -0.88 2.37 -2.01; O 3.09 1.08 0.27; Ga 0.31 -1.93 2.71; Ga 0.21 2.81 1.92; O -1.57 2.58 1.61", "H's_wavenumbers_cm⁻¹": [1342, 785, 685], "highest_filled_Kohn–Sham_level_with_over_8%_on_H,_where_near_or_over_the_valence_edge_eV": {"HSE06": -2.47, "DD-PBE0": -3.39, "HISS": -3.28, "HSE06, relaxed": -2.5}, "formation_energy_eV": {"r²SCAN": 1.08, "HSE06": 1.03, "DD-PBE0": 0.64, "HISS": 0.8, "HSE06, relaxed": 1.0}, "of_which_the_images'_correction_in_r²SCAN_eV": 0.09, "a_lower_form_one_hop_away": {"hop": "from H on metal to a hydroxyl", "barrier_in_r²SCAN_eV": 0.38, "formation_energy_eV": {"r²SCAN": 0.84, "HSE06": 0.66, "DD-PBE0": 0.28, "HISS": 0.46, "HSE06, relaxed": 0.63}}, "to_add_for_a_free_energy_eV": {"for its H, against 0.05 bar of H₂": {"100 °C": 0.29}}}, {"charge": "−1", "searched_as": "a hydroxyl beside two trapped electrons", "starting_structures": "99, of which 54 gave electrons to the conduction band and 10 went to another place or bonding", "hydrogen_is": "a hydroxyl", "hydrogen": [{"nearest_O_Å": 0.981, "next_O_Å": 1.92, "between_those_O_Å": 2.89, "nearest_O's_metals": "In at 2.19 Å (6 O), In at 2.27 Å (5 O)", "Bader_charge_e": 0.59}], "trapped_electrons": {"of_the_highest_filled_level": "In with 2 O has 41% (and gains 1.03 e)"}, "from_the_chosen_site_Å": 3.29, "film's_change": {"furthest_move": "Ga by 1.52 Å", "move_over_0.5_Å": "1 Ga, 11 O, 3 In and 3 Zn", "bonds_broken": "5 In–O, 3 Ga–O and 3 Zn–O", "bonds_made": "6 In–O, 3 Ga–O and 4 Zn–O"}, "atoms_within_3.5_Å_xyz": "H 0.00 0.00 0.00; O -0.17 -0.95 0.19; O 0.59 1.72 -0.62; Ga -0.93 1.57 -1.62; O -2.25 0.67 -0.72; In -0.48 -0.76 2.34; O 0.07 1.40 2.18; In -2.31 -1.38 -0.45; In 2.49 0.99 -1.19; In 0.62 -2.11 -2.18; Zn 0.22 2.98 0.89; Zn 2.00 0.78 2.29; O 3.05 0.14 0.76; O 2.49 -1.03 -1.71; In 2.48 -1.88 0.78; O 1.53 -1.13 2.61; O -2.53 -1.12 1.76; O -0.18 1.17 -3.24", "H's_wavenumbers_cm⁻¹": [3420, 1022, 829], "trapped_electrons'_Kohn–Sham_level_eV": {"r²SCAN": -0.39, "HSE06": -0.94, "DD-PBE0": -1.76, "HISS": -1.36, "HSE06, relaxed": -1.04}, "formation_energy_eV": {"r²SCAN": 0.22, "HSE06": 0.02, "DD-PBE0": -0.37, "HISS": -0.21, "HSE06, relaxed": -0.02}, "of_which_the_images'_correction_in_r²SCAN_eV": 0.06, "relaxed_at_+1,_in_r²SCAN_at_the_lower_cutoff": {"over_the_form_given_at_+1_eV": 0.97, "film's_furthest_atom_from_its_first_place_Å": 1.52}}], "level_(+1/−1)_from_the_conduction_edge_eV": {"r²SCAN": 0.69, "HSE06": 0.54, "DD-PBE0": 0.16, "HISS": 0.32, "HSE06, relaxed": 0.51}, "that_level_with_each_form_at_−1_eV": {"searched as H⁻ on metal": {"r²SCAN": 1.12, "HSE06": 1.05, "DD-PBE0": 0.67, "HISS": 0.83, "HSE06, relaxed": 1.02}, "searched as a hydroxyl beside two trapped electrons": {"r²SCAN": 0.69, "HSE06": 0.54, "DD-PBE0": 0.16, "HISS": 0.32, "HSE06, relaxed": 0.51}}, "that_level_with_the_lower_forms_one_hop_away_eV": {"r²SCAN": 0.69, "HSE06": 0.54, "DD-PBE0": 0.16, "HISS": 0.32, "HSE06, relaxed": 0.51}, "stable_charge_at_the_conduction_edge,_before_any_hop": {"r²SCAN": "+1", "HSE06": "+1", "DD-PBE0": "+1", "HISS": "+1", "HSE06, relaxed": "+1"}, "those_methods_agree_on_it": true, "notes": ["In the first form at −1, the film doesn't go back once the defect is undone, but in r²SCAN stays 0.27 eV over where it began.", "In the second form at −1, the film doesn't go back once the defect is undone, but in r²SCAN stays 0.63 eV over where it began."], "note_on_the_runs": "A run of rough relaxations has up to four, with the time of all and the steps of the longest.", "run_times": ["rough r²SCAN relaxations of a search, in our DFT code, 47 runs (168 to 169 atoms): 51 to 2,718 s each on 4 vCPUs (AMD EPYC, Intel Xeon).", "relaxations with a learned potential, and not DFT, 2 runs (169 atoms): 6 s each on one shared H100.", "rough r²SCAN relaxations of a search, in our DFT code, 11 runs (168 to 169 atoms): 8 to 27 s each on one H200.", "rough r²SCAN relaxations of a search, in our DFT code, 3 runs (168 to 169 atoms): 45 to 188 s each on 8 vCPUs (AMD EPYC).", "r²SCAN relaxation and single point, in our DFT code, 7 runs (168 to 169 atoms): 154 to 463 s each on 8 vCPUs (AMD EPYC, Intel Xeon).", "single points in HSE06, DD-PBE0, HISS, with the search for lower states, in our DFT code, 3 runs (168 to 169 atoms): 38 to 60 s each on one H200.", "HSE06 relaxation and single point, in our DFT code, 3 runs (168 to 169 atoms): 20 to 27 s each on one H200.", "r²SCAN force constants by finite differences, in our DFT code, 3 runs (169 atoms): 176 to 403 s each on 8 vCPUs (AMD EPYC).", "the molecule H₂ in each method, in our DFT code (2 atoms): 114 s on 8 vCPUs (AMD EPYC).", "single points in HSE06, DD-PBE0, HISS, with the search for lower states, in our DFT code (169 atoms): 44 s on one H100.", "HSE06 relaxation and single point, in our DFT code (169 atoms): 31 s on one H100.", "single points in r²SCAN, HSE06, DD-PBE0, HISS, with the search for lower states, in our DFT code (168 atoms): 117 s on one H200.", "single points in HSE06, with the search for lower states, in our DFT code (168 atoms): 53 s on one H200."]}